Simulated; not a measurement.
{"formula": "Sc6GeSb2Te3", "space_group": "C2/m", "property": "optical response and colour of a metal", "method": {"name": "r²SCAN", "program": "dft", "known_error": "In our tests on 21 metals, its reflectance near 633 nm missed the measured one by 4 percentage points in the median, but by 19 to 28 in copper, TiN and AuAl₂, and in an earlier test by 38 in VN."}, "notes": ["The spectrum is that of independent particles, without local fields or spin–orbit coupling. The free electrons' damping isn't calculated, but taken as 0.1 eV. The transitions between bands are smeared by 0.1 eV, and their lifetimes, which would smooth peaks and dips, are left out.", "A reflectance is a flat surface's at normal incidence, and the colour is that of its mirror reflection in daylight. They and ε are means over polarisations. The film is free-standing and has that mean ε, and the sunlight is AM1.5G. The sphere is far smaller than the wavelength, and a value for a range is a mean over photon energy.", "The lowest plasmon is taken as the first energy at which ε₁ rises through zero with an ε₂ under 2, or under 5 if that zero is sharp. The strongest peak of energy loss can lie far higher. Over 8 eV ε₁ often grazes zero, so the plasmon can be many eV wide, and another zero could have counted. Its energy hasn't been tested against measurement."], "values": {"unscreened_plasma_energy_of_free_electrons_eV": 3.32, "least_unscreened_plasma_energy_over_polarisations_eV": 3.05, "polarisation_of_plasmon_and_onset": "in the direction in which the crystal conducts best", "lowest_plasmon_eV": 16.15, "interband_onset_eV": null, "reflectance_percent": {"450 nm": 37, "550 nm": 38, "633 nm": 40, "650 nm": 40}, "permittivity_at_633_nm": {"ε1": 7.7, "ε2": 12}, "interband_ε2": {"0.5 eV": 5.0, "0.75 eV": 3.0, "1 eV": 5.2, "1.25 eV": 8.3, "1.5 eV": 9.7, "2 eV": 12, "3 eV": 11, "5 eV": 7.6}, "colour_CIELAB": {"L*": 68, "a*": 1, "b*": 2, "C*": 2}, "sunlight_absorbed_by_an_opaque_piece_percent": 60, "daylight_through_a_10_nm_film_percent": 36, "width_of_hyperbolic_range_eV": 0.0, "absorption_of_a_small_sphere_in_water_um2_per_um3": {"400 to 700 nm": 13, "700 to 1350 nm": 5.8}, "mean_interband_ε2_from_800_to_2500_nm": 6.0}, "structure": {"cell": {"a": 18.029, "b": 4.106, "c": 8.291, "beta": 103.6}, "sites": [["Sc", "4i", 0.1533, 0, 0.0818], ["Sc", "4i", 0.1673, 0, 0.5756], ["Sc", "4i", 0.4991, 0, 0.7786], ["Ge", "2a", 0, 0, 0], ["Sb", "4i", 0.3333, 0, 0.6678], ["Te", "2c", 0, 0, 0.5], ["Te", "4i", 0.3305, 0, 0.1657]], "relaxed_in": "r²SCAN", "starting_structure": "a calculated one from the Alexandria database"}, "ground_state": {"method": "r²SCAN", "program": "dft", "energy_above_hull_meV_per_atom": 17, "magnetic_order": "none"}, "notes_on_the_results": {"notes": ["The free electrons' plasma energy is 3.32 eV (3.6 along b, 3.3 at 52° from c and 3.0 at 38° from a). The plasmon is given for light polarised in the direction in which the crystal conducts best. That polarisation's ε₁ first rises through zero at 0.89 eV, but with an ε₂ of 5.3 that is too damped to count as a plasmon. The lowest zero that is sharp, or has little loss, is the plasmon at 16.15 eV.", "Up to 8 eV, the mean ε₂ of the transitions between bands has a local peak of 12 at 1.9 eV. For light polarised in the direction in which the crystal conducts best, the ε₂ of the transitions between bands is already over 1 at 0.3 eV, the lowest energy that is looked at, so no onset is given. A clear window, in which it stays under 1 just above the plasmon, is looked for only where the plasmon lies under 5 eV.", "At 633 nm, depending on the polarisation, the reflectance runs from 39 to 42%, a contrast of 3 points.", "Between 0.5 and 5 eV, a small sphere of it in water absorbs with its most prominent peak at 0.81 eV, where its cross-section for each volume is 13 μm² per μm³ and ε is −3.9 + 5.2i for the polarisation that absorbs most. By 5 eV that cross-section has risen further, to 60. The sphere's plasmon needs ε₁ near −3.5 and a small ε₂.", "From 4.41 eV to 5.72 eV, ε₁ is negative for one polarisation and positive for another, and that is the widest of several such stretches. But to count as hyperbolic it has to be larger in size than ε₂ in both, and no such range is 0.05 eV wide. Within that stretch it comes nearest at 5.44 eV, where ε is −0.63 + 6.8i along b and 0.65 + 6.8i at 38° from a."]}, "run_times": {"this_property": ["r²SCAN single point with independent-particle optics (12 atoms, 240 k-points, 120-point k-mesh for the optics, 193 bands, k·p interpolation between the k-points): 74 s on 16 vCPUs (AMD EPYC)."]}}